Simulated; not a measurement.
{"formula": "MgGaSb", "space_group": "Pnma", "property": "lattice thermal conductivity", "of": {"temperature_K": 600}, "method": {"name": "the phonons' Boltzmann equation with three-phonon, four-phonon and isotope scattering but none by electrons, and wave-like tunnelling between branches, on forces from r²SCAN", "program": "The DFT code, phono3py 4.13 and FourPhonon 1.3, with our own scripts for the force constants", "known_error": "In our tests near 300 K, some in PBEsol, crystals that were too anharmonic for this method or had imaginary modes came out at 0.3 to 4 times the measured value."}, "notes": ["The crystal is taken as perfectly ordered, and any mixing of its elements on one kind of site, as in a solid solution, would usually lower the conductivity, and greatly if their masses differ widely.", "In r²SCAN the crystal has no gap, or one of under 0.1 eV. Heat that electrons carry, which is most of a good metal's, is left out, and so is their scattering of phonons. In our test, InAs, InSb and black phosphorus, whose calculated gaps are under 0.1 eV, came within 13% of their measured conductivities. Cu, TiC and θ-TaN came within 15% of the lattice's part in published calculations that have that scattering, but W was 4 times as high. Al was about 2 to 3.5 times as high as published even without it. TiN, HfN, TaC and NbC, which were checked for their high values, were 4 to 9 times as high as published lattice parts.", "The supercells' electrons are smeared by 0.2 eV, which weakens any anomaly that comes from the Fermi surface.", "Wavevectors q are in the reciprocal axes of the conventional cell.", "The values leave out spin–orbit coupling."], "caution": "Some of these results are doubtful; see the notes after them.", "structure": {"cell": {"a": 7.465, "b": 4.77, "c": 8.26}, "sites": [["Mg", "4c", 0.1312, 0.25, 0.0757], ["Ga", "4c", 0.0037, 0.25, 0.6881], ["Sb", "4c", 0.2377, 0.25, 0.4112]], "relaxed_in": "r²SCAN", "starting_structure": "a calculated one from the Alexandria database"}, "values": {"conductivity_W_per_m_K": null}, "ground_state": {"method": "r²SCAN", "program": "dft", "energy_above_hull_meV_per_atom": 184, "magnetic_order": "none"}, "notes_on_the_results": {"notes": ["The conductivity isn't settled, since in displacements as large as thermal motion's at 600 K the cubic forces are 43.0% of the harmonic ones, and we trust force constants of the lattice at rest only up to 30%. The fitted force constants give no imaginary phonon.", "Its phonons' widths are on average 14.1% of their frequencies, where we trust this perturbation theory only up to 8%. Without four-phonon scattering, whose calculated rates are unsure once they are so high, the mean width would be 6.6%. The solution itself came to 0.40 W/(m K), as a mean over directions. That and the figures below may be far off, and count as no values. In our tests, crystals that were too anharmonic mostly came out at 0.4 to 0.9 times their measured conductivities, but CuI at 4 times. The force constants were fitted to the forces in 118 randomly displaced supercells, without the long-range forces of Born charges, which need a gap.", "By direction, the solution came to 0.42 W/(m K) along a, 0.42 along b and 0.36 along c.", "The heat capacity is 1.68 MJ/(m³ K). In displacements as large as classical thermal motion's, the cubic forces are 43% of the harmonic ones. The strongest bonds set that figure, which says little of a loosely held atom. Over all the modes, most of which carry little heat, the phonons' widths are on average 14.1% of their frequencies, and would be 6.6% without four-phonon scattering. Four-phonon collisions make 35% of the scattering of those that carry the heat.", "Half of the heat is carried by phonons below 30 cm⁻¹, and nine tenths below 81, in a spectrum that reaches 229 and whose widest gap runs from 135 to 172. Half is carried by free paths of over 5.3 nm, in modes that hold 0.58% of the heat capacity. Half is carried by phonons that are faster than 1.7 km/s, and half by those that live longer than 2.8 ps. These medians follow whichever modes still carry the heat, so more scattering can raise them.", "By frequency, in steps of 20 cm⁻¹ from zero, the shares of the heat are 31, 38, 15, 6, 4, 2 and 1%, with 4% above 140. By branch, counted from the lowest at each wavevector, the first 6 carry 24, 25, 22, 3, 2 and 1%, and the other 30 together 22%.", "These are the 8 modes with the largest shares of the heat on this mesh of 637 wavevectors, each with its number of equivalent wavevectors, its frequency, speed and lifetime, and their joint share: branch 3 at q = (1/7, 0, 0), ×2, 21 cm⁻¹, 3.2 km/s, 8.0 ps, 3.1%; branch 3 at q = (0, 1/13, 1/7), ×4, 27 cm⁻¹, 3.4 km/s, 4.2 ps, 2.7%; branch 2 at q = (0, 0, 1/7), ×2, 13 cm⁻¹, 2.1 km/s, 17 ps, 2.6%; branch 3 at q = (0, 1/13, 0), ×2, 19 cm⁻¹, 3.4 km/s, 7.1 ps, 2.5%; branch 3 at q = (1/7, 1/13, 0), ×4, 32 cm⁻¹, 3.6 km/s, 3.2 ps, 2.5%; branch 2 at q = (0, 1/13, 0), ×2, 14 cm⁻¹, 2.4 km/s, 14 ps, 2.5%; branch 1 at q = (1/7, 0, 0), ×2, 14 cm⁻¹, 2.2 km/s, 14 ps, 2.5%; branch 3 at q = (1/7, 1/13, 1/7), ×8, 37 cm⁻¹, 3.2 km/s, 2.0 ps, 2.2%. The modes nearest Γ also stand for the longer waves that the mesh misses, so their shares, and those of the lowest frequencies, depend on the mesh. The four-phonon rates are sampled at random, so the lifetime and share of a mode that is scattered mostly that way can be far off.", "It would be 44% higher without four-phonon scattering, the same with one isotope of each element, and the same by relaxation times, which treat every collision as resisting the flow. Tunnelling between modes gives 41% of it, or 0.16 W/(m K), which is left out of the shares of the heat above. Our own correction for the longest sound waves, which phono3py's mesh samples poorly, gives 9% of the conductivity. In grains of 100 nm, whose walls scatter every phonon, it is 0.38 W/(m K), or 95% as much. That includes 0.16 W/(m K) of tunnelling, which was calculated again with the walls' scattering added to the modes' widths. Of the heat in those grains, tunnelling aside, half is carried below 31 cm⁻¹ and nine tenths below 87, and the lowest three branches carry 68%. With tunnelling, the conductivity within such a grain is 0.39 W/(m K) along a, 0.40 along b and 0.34 along c. Tunnelling isn't calculated again for the mean values without four-phonon scattering and with one isotope of each element, but is held at 0.16 W/(m K).", "By the fitted force constants, the lowest optical mode at Γ is 47 cm⁻¹, moving the atoms mostly along b, with 70% of its kinetic energy on Sb, 16% on Mg and 15% on Ga; and the lowest mode of the waves that double the cell, at q = (0, 1/2, 0), is 32 cm⁻¹, with 75% of its kinetic energy on Sb and 19% on Mg. Under 40 cm⁻¹ the fit can be off by tens of cm⁻¹, and can hide a weak instability. A mode can be low because its atoms are heavy, so these shares needn't show which atom is held most loosely.", "At 600 K its phonons are strongly damped. Heat then also shifts their frequencies, which is left out, and can change the value by a third or more.", "A separate calculation of its harmonic spectrum, by frozen waves, found no imaginary mode at its own wavevectors."]}, "run_times": {"this_property": ["Drawing of randomly displaced supercells: 2 s on 4 vCPUs (AMD EPYC).", "r²SCAN single point, 122 runs: from 7 s (36 atoms, 18 k-points) to 2.1 min (60 atoms, 3×3×3 k-mesh) on 16 vCPUs, summing to 79 min.", "phono3py and FourPhonon, phonon Boltzmann transport with three-phonon scattering and randomly sampled four-phonon processes, after a fit of force constants to given forces (12 atoms, 637 three-phonon q-points): 2.2 min on 16 vCPUs (AMD EPYC).", "Together these used 22 vCPU-hours."]}}